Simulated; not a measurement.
{"formula": "Ba2MgGa3Ge4", "space_group": "P-4m2", "property": "optical response and colour of a metal", "method": {"name": "r²SCAN", "program": "dft", "known_error": "In our tests on 21 metals, its reflectance near 633 nm missed the measured one by 4 percentage points in the median, but by 19 to 28 in copper, TiN and AuAl₂, and in an earlier test by 38 in VN."}, "notes": ["The spectrum is that of independent particles, without local fields or spin–orbit coupling. The free electrons' damping isn't calculated, but taken as 0.1 eV. The transitions between bands are smeared by 0.1 eV, and their lifetimes, which would smooth peaks and dips, are left out.", "A reflectance is a flat surface's at normal incidence, and the colour is that of its mirror reflection in daylight. They and ε are means over polarisations. The film is free-standing and has that mean ε, and the sunlight is AM1.5G. The sphere is far smaller than the wavelength, and a value for a range is a mean over photon energy. The dip is the lowest clear local minimum from 390 to 750 nm, and its place is only rough.", "The lowest plasmon is taken as the first energy at which ε₁ rises through zero with an ε₂ under 2, or under 5 if that zero is sharp. The strongest peak of energy loss can lie far higher. Over 8 eV ε₁ often grazes zero, so the plasmon can be many eV wide, and another zero could have counted. Its energy hasn't been tested against measurement."], "structure": {"cell": {"a": 4.775, "c": 10.26}, "sites": [["Ba", "2g", 0, 0.5, 0.2586], ["Mg", "1a", 0, 0, 0], ["Ga", "1b", 0.5, 0.5, 0], ["Ga", "2g", 0, 0.5, 0.6167], ["Ge", "1c", 0.5, 0.5, 0.5], ["Ge", "1d", 0, 0, 0.5], ["Ge", "2g", 0, 0.5, 0.8681]], "relaxed_in": "r²SCAN", "starting_structure": "a calculated one from the Alexandria database"}, "values": {"unscreened_plasma_energy_of_free_electrons_eV": 4.78, "least_unscreened_plasma_energy_over_polarisations_eV": 1.04, "polarisation_of_plasmon_and_onset": "across c", "lowest_plasmon_eV": 12.29, "interband_onset_eV": null, "reflectance_percent": {"450 nm": 56, "550 nm": 52, "633 nm": 50, "650 nm": 49}, "permittivity_at_633_nm": {"ε1": 9.3, "ε2": 20}, "dip_in_reflectance": {"wavelength_nm": 700, "reflectance_percent": 49}, "interband_ε2": {"0.5 eV": 26, "0.75 eV": 23, "1 eV": 19, "1.25 eV": 14, "1.5 eV": 16, "2 eV": 21, "3 eV": 21, "5 eV": 6.6}, "colour_CIELAB": {"L*": 77, "a*": -1, "b*": -3, "C*": 3}, "sunlight_absorbed_by_an_opaque_piece_percent": 43, "daylight_through_a_10_nm_film_percent": 19, "width_of_hyperbolic_range_eV": 0.59, "absorption_of_a_small_sphere_in_water_um2_per_um3": {"400 to 700 nm": 11, "700 to 1350 nm": 5.8}, "mean_interband_ε2_from_800_to_2500_nm": 19}, "ground_state": {"method": "r²SCAN", "program": "dft", "energy_above_hull_meV_per_atom": 67, "magnetic_order": "none"}, "notes_on_the_results": {"notes": ["The free electrons' plasma energy is 4.78 eV (5.8 across c and 1.0 along c). The plasmon is given for light polarised across c, where the crystal conducts best. That polarisation's ε₁ first rises through zero at 1.66 eV, but with an ε₂ of 15 that is too damped to count as a plasmon. The lowest zero that is sharp, or has little loss, is the plasmon at 12.29 eV.", "Up to 8 eV, the mean ε₂ of the transitions between bands has a local peak of 24 at 2.4 eV. For light polarised across c, the ε₂ of the transitions between bands is already over 1 at 0.3 eV, the lowest energy that is looked at, so no onset is given. A clear window, in which it stays under 1 just above the plasmon, is looked for only where the plasmon lies under 5 eV.", "At 633 nm, depending on the polarisation, it reflects 47% across c and 54% along c, a contrast of 7 points.", "The absorption of a small sphere of it in water has no strong, clear peak between 0.5 and 5 eV, but rises to 72 μm² per μm³ by 5 eV. The sphere's plasmon needs ε₁ near −3.5 and a small ε₂.", "From 0.3 eV, the lowest energy that is looked at, to 0.89 eV the crystal is hyperbolic: ε₁ is negative for one polarisation and positive for another, and in both larger in size than ε₂. The loss matters least at 0.65 eV, where ε is −58 + 41i across c and 20 + 15i along c. Its upper end is set by the negative ε₁, and just beyond it ε is −30 + 30i across c."]}, "run_times": {"this_property": ["r²SCAN single point with independent-particle optics (10 atoms, 294 k-points, 147-point k-mesh for the optics, 141 bands, k·p interpolation between the k-points): 87 s on 4 vCPUs (AMD EPYC)."]}}